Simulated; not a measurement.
{"formula": "HgCd2O3", "space_group": "R-3m", "property": "point defect", "of": {"defect": "interstitial Cd"}, "method": {"name": "DD-RSH-CAM supercell at one k-point, with the atoms held where r²SCAN left them after a search in PBEsol, and corrected for its size", "program": "VASP 6.6.1, with our DFT code for the band gap and the permittivities, and pydefect 0.10.1 for the correction", "known_error": "This sort of defect wasn't checked systematically, but donors' levels deeper than 0.1 eV were 0.4 eV from measured ones on average, and anion vacancies' 0.2 eV."}, "notes": ["Charges from +2 to 0 were calculated, in a supercell of 54 atoms whose images lie 10.3 Å apart. There, at one mean-value k-point, away from Γ, VASP relaxed six defect structures with PBEsol, and then, with r²SCAN, the best at each charge that the defect held. A relaxation stops, often at its first step in the second functional, once it is predicted to gain under 4 meV more in the first or 8 meV in the second, and that gain is counted. One that runs out of steps may have up to 50 meV left. The size correction (after Kumagai and Oba) uses a static permittivity of 11.8 to 12.6 by axis.", "VASP then ran DD-RSH-CAM on two of the defect's structures and on the perfect cell, with the atoms held. Those are the states that were stable in r²SCAN or might become so, and the hybrid hasn't tested any other charge. The valence-band top is the perfect cell's highest level, moved by r²SCAN's step from its k-point to the true top, and the gap of 2.0 eV is DD-RSH-CAM's by our DFT code. These values leave out spin–orbit coupling, which widens the ground state's gap by 0.03 eV. DD-RSH-CAM's share of exact exchange falls from 100% at short range to 18% at long range, which is the inverse of the crystal's electronic permittivity, and is half way between at 0.4 Å.", "Only its likeliest places were calculated, so a lower one may have been missed.", "The remaining notes are on the crystal's structure and ground state.", "The gap of an oxide of Zn, Cd, In or tetravalent Sn in r²SCAN is often half the real one."], "caution": "Some of these results are doubtful; see the notes after them.", "structure": {"cell": {"a": 3.42, "c": 26.827}, "sites": [["Hg", "3a", 0, 0, 0], ["Cd", "6c", 0, 0, 0.2161], ["O", "3b", 0, 0, 0.5], ["O", "6c", 0, 0, 0.0736]], "relaxed_in": "r²SCAN", "starting_structure": "a calculated one from the Alexandria database"}, "values": {"stable_charges": null, "transition_levels": null}, "ground_state": {"method": "r²SCAN", "program": "our DFT code", "energy_above_hull_meV_per_atom": 7, "magnetic_order": "none"}, "notes_on_the_results": {"notes": ["Its levels in DD-RSH-CAM aren't settled, since at a charge of +1 a carrier has a wide orbital, which in so small a cell gains up to 0.3 eV too much by exchange with itself.", "Counting from the valence-band top, the study from r²SCAN's energies, in HSE06's gap of 1.3 eV, has (+2/+1) shallow, about 0.074 eV from the conduction-band bottom by a hydrogen-like model; (+1/0) shallow, about 0.019 eV from the conduction-band bottom by a hydrogen-like model.", "These further numbers aren't settled. By DD-RSH-CAM's own states, at +2 and +1, (+2/+1) lies 0.16 eV below the conduction-band bottom. The energy of so spread an electron depends on the cell. At its one k-point, the perfect crystal's lowest empty level lies 0.91 eV above the conduction-band bottom, and the electron gains up to 0.34 eV by exchange with itself."]}, "run_times": {"this_property": ["Our DFT code, r²SCAN DFPT permittivity and Born charges with their ground state (6 atoms, 512 k-points, 1,352-point k-mesh for the density and further k-points of its own for the field's response): 2.0 min on 16 vCPUs (AMD EPYC).", "Our DFT code, RPA@r²SCAN dielectric matrix at one q-point with its ground state (6 atoms, 16 k-points, 813 empty bands, 150 eV screening cutoff): 11 s on 4 vCPUs (AMD EPYC).", "Our DFT code, DD-RSH-CAM single point (6 atoms, 169 k-points): 32 s on 16 vCPUs (AMD EPYC).", "Our DFT code, DD-RSH-CAM's screened stand-in single point with band energies, 2 runs (6 atoms, 169 k-points): 43 s (bands at 1 k-point) and 56 s (bands at 3 k-points) on 16 vCPUs (AMD EPYC).", "Our DFT code, r²SCAN single point (6 atoms, 98 k-points): 15 s on 4 vCPUs (Intel Xeon).", "Our DFT code, HSE06 single point with band energies, 2 runs (6 atoms, 169 k-points): 24 s (bands at 1 k-point) and 40 s (bands at 3 k-points) on 16 vCPUs (AMD EPYC).", "Our DFT code, r²SCAN single point with band energies (6 atoms, 432 k-points, bands at 4 k-points): 6 s on 4 vCPUs (AMD EPYC).", "Our DFT code, r²SCAN DFPT Γ-point phonons, permittivity and Born charges with their ground state (6 atoms, 512 k-points, 1,352-point k-mesh for the density and further k-points of its own for the field's response): 15 min on 4 vCPUs (Intel Xeon Platinum 8488C).", "pydefect, finite-size charge corrections, 7 runs: 2 s each on 4 vCPUs, summing to 14 s.", "Its runs, timed or not, include those on the perfect crystal, and the semilocal search for the defect's structures."]}}